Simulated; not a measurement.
{"formula": "Ca(AsF6)F", "space_group": "P-1", "property": "relaxed structure and formation energy", "method": {"name": "r²SCAN", "program": "dft", "known_error": "On oxides and halides in our tests, it missed measured formation enthalpies by 0.07 eV per atom and volumes by 1% on average. Its competing phases and elements may have used any of our builds. Put on one zero, their energies agreed within 0.13 meV per atom in nine of ten, but about one magnetic run in fifty ended in another state."}, "notes": ["The hull is built from a list of measured and predicted phases of these elements, in the same method. Most of those were relaxed by a learned potential and then loosely by DFT, which in a few left the potential's cell as it was.", "A label such as F1 counts that element's sites, in the structure's order.", "The formation energy is relative to fcc Ca, black As (not its usual form) and F₂ molecules.", "Our list of phases has no other structure of this formula, so none was compared.", "The gap of a halide in r²SCAN is typically 25 to 35% too narrow, by our tests."], "values": {"formation_energy_eV_per_atom": -2.962, "energy_above_hull_meV_per_atom": 4, "cohesive_energy_eV_per_atom": 4.2, "band_gap_eV": 5.87, "gap_is_direct": true, "least_direct_gap_eV": 5.87, "density_g_per_cm3": 3.65, "volume_Å3_per_atom": 12.53, "magnetic_order": "none", "dimensions_of_bonding": 3, "is_polar": false, "nearest_neighbours_Å": {"As–F": 1.7, "Ca–F": 2.26}, "neighbours": {"Ca": "8 F (7 at 2.26 to 2.45 and 1 at 2.88 Å) [1 more F at 3.26 Å]", "As": "6 F (1 at 1.70, 1 at 1.72 and 4 at 1.75 Å) [AsF₆ octahedron]", "F1": "1 As at 1.72 Å and 1 Ca at 2.88 Å", "F2, F3, F6 and F7": "1 As at 1.75 Å and 1 Ca at 2.38 to 2.45 Å", "F4": "3 Ca (1 at 2.26, 1 at 2.32 and 1 at 2.34 Å)", "F5": "1 As at 1.70 Å"}, "shortest_distances_of_other_pairs_Å": {"Ca–Ca": 3.61}, "lowest_mixture_of_other_formulas": [{"formula": "Ca(AsF6)2", "space_group": "I-42d", "share_of_atoms": 0.833, "formation_energy_eV_per_atom": -2.71, "structure_is_by_analogy": true}, {"formula": "CaF2", "space_group": "Fm-3m", "share_of_atoms": 0.167, "formation_energy_eV_per_atom": -4.245, "structure_is_from": "the Materials Project"}], "energy_above_that_mixture_meV_per_atom": 4}, "structure": {"cell": {"a": 4.507, "b": 7.399, "c": 7.159, "alpha": 75.01, "beta": 85.72, "gamma": 78.1}, "sites": [["Ca", "2i", 0.2203, 0.1572, 0.3344], ["As", "2i", 0.3224, 0.3141, 0.8113], ["F", "2i", 0.057, 0.1927, 0.9435], ["F", "2i", 0.0772, 0.5324, 0.8036], ["F", "2i", 0.1729, 0.3059, 0.5955], ["F", "2i", 0.2663, 0.9025, 0.593], ["F", "2i", 0.4119, 0.5635, 0.3111], ["F", "2i", 0.4314, 0.9023, 0.1898], ["F", "2i", 0.4622, 0.3114, 0.0337]], "relaxed_in": "r²SCAN", "before_relaxation": {"source": "a guess, made by putting other elements into another crystal's structure, and relaxing or resizing it with learned potentials", "space_group": "P-1", "cell": {"a": 4.525, "b": 6.83, "c": 7.643, "alpha": 75.87, "beta": 84.98, "gamma": 80.55}, "sites": [["Ca", "2i", 0.2431, 0.1747, 0.3497], ["As", "2i", 0.3276, 0.3179, 0.8153], ["F", "2i", 0.0562, 0.1782, 0.9201], ["F", "2i", 0.093, 0.5474, 0.8222], ["F", "2i", 0.1924, 0.3301, 0.6035], ["F", "2i", 0.2531, 0.9013, 0.5858], ["F", "2i", 0.4001, 0.5362, 0.2907], ["F", "2i", 0.427, 0.9024, 0.2053], ["F", "2i", 0.4588, 0.3023, 0.0269]]}}, "notes_on_the_results": {"notes": ["DFT reaches this structure both by itself and after a learned potential has taken the relaxation's first steps. No distortion of lower symmetry was looked for, except any that an order of spins or orbitals brings, so the crystal may be unstable against one.", "Through its 8 F, Ca shares edges with 2 Ca and 1 As, and corners with 2 Ca and 3 As. Through its 6 F, As shares an edge with 1 Ca, and corners with 3 Ca.", "No moments survive from a start with parallel spins.", "The band gap is direct, at Γ. The valence bands are as high at the zone-boundary point k = (0, 0.5, 0.5), to within 0.01 eV. Here k is in the reciprocal axes of the conventional cell."]}, "run_times": {"relaxation_and_ground_state": ["The learned potential PET-MAD, first guess at the structure, which DFT may not use (18 atoms): 10 s on 4 vCPUs (AMD EPYC).", "r²SCAN single point, 3 runs (18 atoms): from 8 s (45 k-points, spin-polarised) to 12 s (192 k-points) on 16 vCPUs (AMD EPYC), summing to 28 s.", "r²SCAN relaxation, 3 runs (18 atoms): from 6 s (36 k-points, 2 steps) to 10 s (45 k-points, 6 steps) on 16 vCPUs (AMD EPYC), summing to 25 s.", "r²SCAN single point with band energies, 2 runs (18 atoms, 45 k-points): 9 s (bands at 52 k-points) and 16 s (bands at 170 k-points) on 16 vCPUs (AMD EPYC).", "Together these used 21 vCPU-minutes."]}}